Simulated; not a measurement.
{"material": "amorphous Al₀.₉La₀.₁O₁.₅ on monolayer MoTe₂", "family": "amorphous insulators on monolayer channels", "design": {"channel": "MoTe2", "host": "Al", "guest": "La", "share": 0.1, "nitrogen": 0}, "what": "one periodic stack of amorphous Al₀.₉La₀.₁O₁.₅ and monolayer MoTe₂, with two interfaces", "formula": "Al59La7Mo12H8O103Te24", "method": "A stack is periodic, with one perfect trigonal prismatic sheet of 12 formula units between the two faces of a film of the insulator. The film was melted and quenched alone by the learned potential PET-MAD, with every mass set to 25 u, and four hydrogens on each face, which extra anions balance (two H₂O in an oxide). Restraints kept it within 21 Å, the anions apart, and each hydrogen on an anion near its face. That potential, with D3's dispersion, laid the sheet on the film and set the stack's height. Then r²SCAN+rVV10 relaxed its atoms for up to about eight steps at Γ, and r²SCAN at one other k-point lined up the sheet and the film's middle by the potentials at their atoms. The insulator's edges are medians over 6 cells of the glass alone, which PET-MAD quenched and r²SCAN relaxed. They are from PBE0 with 1/ε∞ of exact exchange, in one snapshot of PET-MAD's zero-point and 300 K vibrations. The sheet is cut from the 2H crystal, as r²SCAN+rVV10 relaxes that. Its edges are the free sheet's in HSE06, each moved as spin–orbit coupling moves r²SCAN's. The code is our DFT code, but for the crystal, the spin–orbit shifts and the glass's ε∞, which are VASP's.", "check_against_measurements": {"summary": "This method failed its check, against 20 barriers for holes by photoemission on MoS₂ and WS₂ of one or more layers. A change of insulator was 1.31 eV off (root mean square), where 0.5 was allowed and predicting no change gives 1.28. The values were 1.0 eV off, and the worst, one each of TiO₂ and ZnO, 2.5 eV. Three changes of channel on silica were 0.95 eV off, against 0.57. Six conduction edges by internal photoemission were from 0.4 eV too low to 1.4 eV too high. These figures are from before hydrogen was tethered to the anions in the melt. The channel's gap, which the barrier for electrons subtracts, is unchecked, as are the density, the permittivity and the bonds.", "properties": {}}, "caveats": ["The barriers rest on the dipoles of the film's faces, which the potential and the assumed amount of hydrogen set, and the standard errors leave that out. The potential feels no long-range field, and nothing keeps a film unpolarised. So a stack's barriers are for the film's middle, between faces whose own can differ by 2 eV. An insulator that is grown on a sheet may meet it quite differently, and its screening of the sheet's gap isn't included.", "A stack has a gap if r²SCAN gives it over 0.3 eV at its one k-point. The others are averaged in, and the mean is unsound if they are the majority.", "By our own rule, a cell is partly crystallised if its cations' strongest Bragg peak is over half a perfect crystal's. Glassy ones have 0.15 to 0.4 of it, and some lie between.", "The hybrid's gaps of these glasses can miss those of real films by about 2 eV either way. Silica's is 9.9 eV against a measured 8.9 (Afanas'ev and Stesmans, 2000).", "The quick quench leaves defects in some films, such as molecules of water, or silicon with under four anions."], "this_stack": {"electron_barrier_ev": 1.82, "hole_barrier_ev": 3.868, "r2scan_gap_at_one_k_point_ev": 1.497}, "mean_of_all_stacks": {"electron_barrier_ev": 1.752, "hole_barrier_ev": 3.939, "percent_with_a_gap": 100.0}, "partly_crystallised": false, "strongest_bragg_peak_of_the_cations": 0.175, "closest_pair_across_without_hydrogen": {"atoms": "Te–O", "angstrom": 3.1}, "hydrogens_on_no_anion": 0, "oxygens_with_two_or_more_hydrogens": 1, "quench_ps": 14.1, "structure_from_learned_potential": {"lattice_angstrom": [[12.271, 0.0, 0.0], [-6.135, 10.627, 0.0], [0.0, 0.0, 25.845]], "sites_fractional": [["Mo", 0.1458, 0.6485, 0.0624], ["Te", 0.8114, 0.315, 0.9931], ["Te", 0.812, 0.3152, 0.1313], ["Mo", 0.3119, 0.9811, 0.0612], ["Te", 0.9789, 0.6465, 0.9921], ["Te", 0.9789, 0.6498, 0.1314], ["Mo", 0.1449, 0.1486, 0.0612], ["Te", 0.8117, 0.8157, 0.9918], ["Te", 0.813, 0.815, 0.1309], ["Mo", 0.3128, 0.4812, 0.062], ["Te", 0.9773, 0.1489, 0.9919], ["Te", 0.9793, 0.1488, 0.1313], ["Mo", 0.4776, 0.8149, 0.0626], ["Te", 0.1475, 0.483, 0.9933], ["Te", 0.1468, 0.4814, 0.1314], ["Mo", 0.4769, 0.3139, 0.0615], ["Te", 0.146, 0.9824, 0.9908], ["Te", 0.1447, 0.9811, 0.1302], ["Mo", 0.6456, 0.6489, 0.0621], ["Te", 0.3105, 0.3145, 0.9919], ["Te", 0.3113, 0.3142, 0.1312], ["Mo", 0.8122, 0.982, 0.062], ["Te", 0.4781, 0.6491, 0.9927], ["Te", 0.4788, 0.648, 0.1318], ["Mo", 0.6441, 0.1484, 0.0617], ["Te", 0.3116, 0.8134, 0.9925], ["Te", 0.3108, 0.8149, 0.1321], ["Mo", 0.8124, 0.4823, 0.0624], ["Te", 0.4776, 0.1478, 0.9908], ["Te", 0.4776, 0.1482, 0.1309], ["Mo", 0.9787, 0.815, 0.0607], ["Te", 0.6457, 0.4803, 0.9935], ["Te", 0.6439, 0.481, 0.1315], ["Mo", 0.9794, 0.3155, 0.0619], ["Te", 0.6444, 0.981, 0.9929], ["Te", 0.6456, 0.9823, 0.1315], ["O", 0.0102, 0.3804, 0.6188], ["O", 0.0481, 0.9591, 0.3066], ["O", 0.1731, 0.301, 0.5835], ["La", 0.6834, 0.2887, 0.3668], ["O", 0.5033, 0.5745, 0.3244], ["O", 0.0564, 0.4073, 0.5084], ["O", 0.3508, 0.543, 0.5423], ["Al", 0.437, 0.02, 0.3221], ["Al", 0.2456, 0.1178, 0.5003], ["O", 0.6186, 0.4275, 0.5038], ["O", 0.2931, 0.243, 0.3383], ["O", 0.9131, 0.1797, 0.5319], ["Al", 0.4376, 0.2795, 0.3139], ["O", 0.8328, 0.4116, 0.5549], ["Al", 0.0594, 0.8473, 0.8198], ["Al", 0.0002, 0.8743, 0.5395], ["O", 0.3937, 0.5939, 0.4356], ["O", 0.7508, 0.2246, 0.6396], ["Al", 0.3507, 0.5443, 0.2976], ["O", 0.369, 0.1475, 0.6223], ["La", 0.5796, 0.9528, 0.647], ["O", 0.8705, 0.2444, 0.8105], ["O", 0.5156, 0.4595, 0.4294], ["O", 0.456, 0.4263, 0.5948], ["O", 0.2243, 0.2618, 0.7817], ["O", 0.979, 0.3726, 0.8961], ["O", 0.3892, 0.1786, 0.7663], ["Al", 0.6905, 0.4108, 0.5574], ["O", 0.0877, 0.2284, 0.8605], ["O", 0.6335, 0.9113, 0.3822], ["O", 0.1118, 0.6049, 0.2233], ["Al", 0.3747, 0.3041, 0.7404], ["O", 0.8837, 0.9131, 0.5714], ["Al", 0.4665, 0.6686, 0.4967], ["O", 0.5887, 0.3996, 0.3388], ["Al", 0.6752, 0.9746, 0.3193], ["O", 0.1855, 0.6824, 0.6851], ["Al", 0.182, 0.7853, 0.7307], ["Al", 0.7082, 0.8582, 0.4278], ["O", 0.8998, 0.7181, 0.8396], ["O", 0.2426, 0.5397, 0.6385], ["O", 0.8763, 0.3848, 0.4414], ["Al", 0.102, 0.5652, 0.6345], ["Al", 0.6589, 0.5747, 0.4646], ["O", 0.4026, 0.7664, 0.6267], ["Al", 0.3405, 0.6737, 0.6821], ["Al", 0.7151, 0.2009, 0.7052], ["O", 0.4917, 0.0088, 0.5774], ["O", 0.2548, 0.4768, 0.3549], ["O", 0.3996, 0.7578, 0.5273], ["O", 0.9315, 0.3703, 0.342], ["O", 0.8823, 0.7584, 0.6558], ["O", 0.1893, 0.8656, 0.8545], ["O", 0.4854, 0.1693, 0.3046], ["O", 0.6421, 0.4861, 0.8125], ["Al", 0.4146, 0.0548, 0.7429], ["Al", 0.8599, 0.3706, 0.618], ["O", 0.4664, 0.3812, 0.2571], ["O", 0.0979, 0.0764, 0.4517], ["Al", 0.9359, 0.2235, 0.8692], ["O", 0.7798, 0.3428, 0.7361], ["La", 0.1483, 0.3396, 0.6827], ["Al", 0.3648, 0.7945, 0.3137], ["O", 0.0049, 0.8306, 0.4756], ["Al", 0.9046, 0.3777, 0.7749], ["Al", 0.3117, 0.6507, 0.5774], ["O", 0.4998, 0.7604, 0.7167], ["O", 0.656, 0.6944, 0.4175], ["O", 0.0243, 0.727, 0.2784], ["O", 0.727, 0.5516, 0.5917], ["Al", 0.9041, 0.7022, 0.4], ["O", 0.4167, 0.152, 0.5136], ["O", 0.8139, 0.0628, 0.8659], ["O", 0.8959, 0.4864, 0.8235], ["Al", 0.8012, 0.077, 0.7946], ["Al", 0.5004, 0.894, 0.4178], ["La", 0.3214, 0.1087, 0.8485], ["Al", 0.4794, 0.3254, 0.4693], ["Al", 0.8904, 0.7537, 0.7244], ["O", 0.5887, 0.6262, 0.5148], ["O", 0.5389, 0.3793, 0.6985], ["Al", 0.0805, 0.1329, 0.8067], ["O", 0.2808, 0.8884, 0.3101], ["La", 0.6007, 0.8305, 0.8689], ["O", 0.6255, 0.6552, 0.731], ["Al", 0.8747, 0.8932, 0.3254], ["Al", 0.9531, 0.0623, 0.4338], ["Al", 0.203, 0.3135, 0.323], ["Al", 0.9316, 0.2902, 0.4722], ["O", 0.4681, 0.0166, 0.3874], ["Al", 0.5042, 0.5754, 0.3949], ["O", 0.7679, 0.9187, 0.2921], ["O", 0.4189, 0.8219, 0.8719], ["Al", 0.1185, 0.8536, 0.3168], ["Al", 0.8199, 0.008, 0.5393], ["O", 0.8461, 0.7397, 0.342], ["Al", 0.6214, 0.5091, 0.741], ["Al", 0.5207, 0.5177, 0.8405], ["Al", 0.7856, 0.8206, 0.6252], ["O", 0.2685, 0.0226, 0.4487], ["O", 0.8984, 0.5682, 0.3625], ["Al", 0.5933, 0.577, 0.5791], ["Al", 0.2411, 0.3629, 0.8397], ["O", 0.4516, 0.4589, 0.7662], ["O", 0.0418, 0.7883, 0.7535], ["O", 0.1204, 0.5755, 0.4172], ["O", 0.4971, 0.6459, 0.8201], ["Al", 0.8731, 0.6356, 0.3016], ["Al", 0.1949, 0.5567, 0.7806], ["O", 0.7836, 0.1047, 0.7233], ["O", 0.5203, 0.2359, 0.4272], ["La", 0.0118, 0.5846, 0.5055], ["O", 0.5127, 0.9346, 0.2988], ["Al", 0.8064, 0.5598, 0.8083], ["O", 0.4018, 0.9964, 0.8073], ["O", 0.9512, 0.0972, 0.7716], ["O", 0.6367, 0.6359, 0.8861], ["O", 0.3268, 0.2911, 0.5011], ["O", 0.8731, 0.9409, 0.3891], ["O", 0.383, 0.382, 0.8652], ["Al", 0.9205, 0.2245, 0.3492], ["O", 0.1042, 0.0084, 0.8229], ["Al", 0.1107, 0.9404, 0.4326], ["Al", 0.0459, 0.3159, 0.5622], ["O", 0.2767, 0.4018, 0.2653], ["La", 0.1701, 0.0521, 0.646], ["O", 0.9839, 0.7363, 0.5683], ["Al", 0.3218, 0.389, 0.5531], ["Al", 0.8888, 0.0328, 0.7093], ["O", 0.0239, 0.1104, 0.6707], ["O", 0.4988, 0.9861, 0.4738], ["O", 0.7403, 0.5708, 0.2641], ["O", 0.3656, 0.7589, 0.3809], ["O", 0.7563, 0.9136, 0.6703], ["Al", 0.2684, 0.594, 0.4006], ["O", 0.9378, 0.1974, 0.421], ["O", 0.815, 0.6125, 0.4522], ["O", 0.1541, 0.6288, 0.5718], ["O", 0.8001, 0.5939, 0.7423], ["O", 0.6343, 0.7061, 0.6159], ["O", 0.6692, 0.9558, 0.562], ["Al", 0.595, 0.5084, 0.2923], ["Al", 0.9728, 0.4841, 0.3874], ["O", 0.2102, 0.4848, 0.8352], ["O", 0.2303, 0.7216, 0.7849], ["Al", 0.6794, 0.8187, 0.7319], ["Al", 0.4344, 0.0769, 0.4488], ["Al", 0.4663, 0.6153, 0.754], ["O", 0.8231, 0.9663, 0.4756], ["O", 0.5511, 0.0922, 0.7096], ["O", 0.9385, 0.5384, 0.6407], ["O", 0.1458, 0.0186, 0.5523], ["O", 0.0715, 0.8269, 0.3835], ["O", 0.6845, 0.9116, 0.7863], ["Al", 0.8838, 0.639, 0.616], ["Al", 0.3155, 0.8405, 0.8342], ["Al", 0.4653, 0.3145, 0.6383], ["O", 0.0554, 0.4498, 0.7479], ["O", 0.3049, 0.5578, 0.7346], ["Al", 0.4691, 0.1363, 0.5754], ["O", 0.3004, 0.2726, 0.6789], ["O", 0.5692, 0.8263, 0.4677], ["O", 0.8554, 0.8693, 0.7408], ["O", 0.2747, 0.942, 0.7114], ["O", 0.0441, 0.2072, 0.3278], ["O", 0.7582, 0.1373, 0.3324], ["O", 0.5812, 0.2924, 0.5966], ["Al", 0.5239, 0.918, 0.5287], ["O", 0.3374, 0.6695, 0.2769], ["H", 0.1875, 0.6164, 0.2402], ["H", 0.3836, 0.3859, 0.2536], ["H", 0.0826, 0.6529, 0.244], ["H", 0.0957, 0.0504, 0.3092], ["H", 0.0664, 0.428, 0.8861], ["H", 0.9141, 0.4613, 0.8573], ["H", 0.8447, 0.7328, 0.862], ["H", 0.659, 0.6065, 0.9167]]}, "structure_after_r2scan": {"lattice_angstrom": [[12.271, 0.0, 0.0], [-6.135, 10.627, 0.0], [0.0, 0.0, 25.845]], "sites_fractional": [["Mo", 0.1163, 0.6191, 0.0754], ["Te", 0.7825, 0.2801, 0.0042], ["Te", 0.7821, 0.2814, 0.1447], ["Mo", 0.2863, 0.9469, 0.0741], ["Te", 0.9509, 0.6146, 0.0036], ["Te", 0.9483, 0.6142, 0.1451], ["Mo", 0.1154, 0.1179, 0.074], ["Te", 0.7846, 0.7837, 0.0042], ["Te", 0.7841, 0.7817, 0.1451], ["Mo", 0.2884, 0.4469, 0.0751], ["Te", 0.9493, 0.1159, 0.004], ["Te", 0.95, 0.115, 0.1454], ["Mo", 0.4441, 0.7768, 0.0756], ["Te", 0.1193, 0.4494, 0.0083], ["Te", 0.1176, 0.4477, 0.1434], ["Mo", 0.4444, 0.2762, 0.0734], ["Te", 0.1166, 0.9481, 0.0059], ["Te", 0.1159, 0.9472, 0.1423], ["Mo", 0.6172, 0.6199, 0.0741], ["Te", 0.2814, 0.2806, 0.0035], ["Te", 0.2824, 0.2784, 0.1447], ["Mo", 0.7875, 0.9488, 0.0747], ["Te", 0.4485, 0.6154, 0.0048], ["Te", 0.4509, 0.6141, 0.1456], ["Mo", 0.615, 0.1176, 0.074], ["Te", 0.282, 0.7797, 0.0043], ["Te", 0.2814, 0.7815, 0.1461], ["Mo", 0.7875, 0.4484, 0.0737], ["Te", 0.4478, 0.1131, 0.0031], ["Te", 0.4488, 0.1145, 0.1443], ["Mo", 0.9459, 0.777, 0.074], ["Te", 0.6163, 0.448, 0.0064], ["Te", 0.6166, 0.4475, 0.1412], ["Mo", 0.946, 0.2776, 0.0747], ["Te", 0.6149, 0.9455, 0.0071], ["Te", 0.6165, 0.9485, 0.1431], ["O", 0.0201, 0.3887, 0.6165], ["O", 0.0551, 0.9682, 0.3012], ["O", 0.1806, 0.2967, 0.5794], ["La", 0.688, 0.2913, 0.3605], ["O", 0.5113, 0.5814, 0.3221], ["O", 0.0689, 0.4116, 0.507], ["O", 0.3581, 0.5494, 0.539], ["Al", 0.445, 0.0258, 0.3159], ["Al", 0.2519, 0.1293, 0.4908], ["O", 0.6247, 0.4328, 0.5018], ["O", 0.2951, 0.2448, 0.3319], ["O", 0.921, 0.1864, 0.5293], ["Al", 0.4412, 0.2829, 0.3086], ["O", 0.8354, 0.4106, 0.5521], ["Al", 0.072, 0.8597, 0.8168], ["Al", 0.9944, 0.8781, 0.5277], ["O", 0.4042, 0.6033, 0.4321], ["O", 0.761, 0.2338, 0.6389], ["Al", 0.3592, 0.5508, 0.2942], ["O", 0.3634, 0.1558, 0.6162], ["La", 0.582, 0.9654, 0.6445], ["O", 0.8747, 0.249, 0.8102], ["O", 0.5276, 0.4691, 0.4263], ["O", 0.4626, 0.4331, 0.5911], ["O", 0.2241, 0.2729, 0.7774], ["O", 0.9642, 0.3622, 0.9015], ["O", 0.3908, 0.1846, 0.7647], ["Al", 0.6941, 0.4121, 0.5554], ["O", 0.09, 0.2338, 0.8586], ["O", 0.639, 0.9167, 0.3772], ["O", 0.0825, 0.5602, 0.245], ["Al", 0.3771, 0.3099, 0.7381], ["O", 0.8901, 0.9232, 0.5676], ["Al", 0.4768, 0.6778, 0.4936], ["O", 0.59, 0.4009, 0.3356], ["Al", 0.6809, 0.9784, 0.3139], ["O", 0.1901, 0.6842, 0.684], ["Al", 0.191, 0.7896, 0.7297], ["Al", 0.7168, 0.8681, 0.4233], ["O", 0.9138, 0.7313, 0.8376], ["O", 0.2524, 0.5465, 0.6367], ["O", 0.8912, 0.3982, 0.4418], ["Al", 0.1116, 0.5737, 0.6312], ["Al", 0.6697, 0.5821, 0.4623], ["O", 0.4089, 0.7742, 0.625], ["Al", 0.348, 0.6814, 0.6808], ["Al", 0.7244, 0.2126, 0.7046], ["O", 0.4944, 0.0168, 0.573], ["O", 0.2624, 0.4828, 0.3515], ["O", 0.4114, 0.7655, 0.5255], ["O", 0.9243, 0.3738, 0.3416], ["O", 0.8939, 0.7691, 0.6504], ["O", 0.2025, 0.8793, 0.8514], ["O", 0.4906, 0.1744, 0.2981], ["O", 0.6519, 0.4999, 0.8109], ["Al", 0.4252, 0.0647, 0.7434], ["Al", 0.8687, 0.3781, 0.6154], ["O", 0.4742, 0.3899, 0.2537], ["O", 0.1105, 0.0956, 0.4417], ["Al", 0.9372, 0.225, 0.869], ["O", 0.7927, 0.3553, 0.7348], ["La", 0.1537, 0.3549, 0.6875], ["Al", 0.3711, 0.8, 0.3082], ["O", 0.9946, 0.8472, 0.4606], ["Al", 0.9117, 0.3855, 0.7764], ["Al", 0.322, 0.6579, 0.5753], ["O", 0.5059, 0.767, 0.715], ["O", 0.6678, 0.7042, 0.4152], ["O", 0.0289, 0.7366, 0.2734], ["O", 0.7332, 0.5551, 0.5888], ["Al", 0.9186, 0.722, 0.402], ["O", 0.419, 0.1575, 0.5082], ["O", 0.8155, 0.0646, 0.865], ["O", 0.8995, 0.4936, 0.8238], ["Al", 0.8039, 0.0797, 0.7941], ["Al", 0.5065, 0.9002, 0.4128], ["La", 0.3328, 0.119, 0.8488], ["Al", 0.4894, 0.3334, 0.4653], ["Al", 0.9015, 0.7634, 0.7199], ["O", 0.5978, 0.634, 0.512], ["O", 0.5438, 0.3848, 0.6959], ["Al", 0.0851, 0.1403, 0.8043], ["O", 0.2892, 0.8947, 0.3037], ["La", 0.6075, 0.8328, 0.8691], ["O", 0.6299, 0.6603, 0.7273], ["Al", 0.8828, 0.9029, 0.3208], ["Al", 0.9604, 0.0741, 0.4285], ["Al", 0.2083, 0.3203, 0.3186], ["Al", 0.9428, 0.299, 0.4701], ["O", 0.4782, 0.0262, 0.3816], ["Al", 0.5161, 0.5853, 0.3922], ["O", 0.7731, 0.9221, 0.2865], ["O", 0.4297, 0.8309, 0.8712], ["Al", 0.128, 0.8632, 0.3102], ["Al", 0.8243, 0.016, 0.5353], ["O", 0.8591, 0.7545, 0.3423], ["Al", 0.6269, 0.5155, 0.739], ["Al", 0.5239, 0.5192, 0.8408], ["Al", 0.7925, 0.8307, 0.6224], ["O", 0.2753, 0.033, 0.441], ["O", 0.9142, 0.5865, 0.3628], ["Al", 0.6014, 0.583, 0.5762], ["Al", 0.2443, 0.3673, 0.8388], ["O", 0.4575, 0.4637, 0.7643], ["O", 0.0514, 0.7978, 0.7509], ["O", 0.1294, 0.5805, 0.4144], ["O", 0.5083, 0.6511, 0.8186], ["Al", 0.883, 0.6482, 0.3023], ["Al", 0.2056, 0.5665, 0.7826], ["O", 0.7844, 0.1098, 0.7232], ["O", 0.5302, 0.2434, 0.4237], ["La", 0.0174, 0.5825, 0.5026], ["O", 0.5196, 0.9394, 0.2937], ["Al", 0.8157, 0.573, 0.8064], ["O", 0.4202, 0.0122, 0.8085], ["O", 0.9537, 0.1006, 0.7698], ["O", 0.6213, 0.6235, 0.8925], ["O", 0.3352, 0.3017, 0.4955], ["O", 0.8782, 0.9571, 0.383], ["O", 0.3845, 0.3768, 0.8618], ["Al", 0.9235, 0.2322, 0.3451], ["O", 0.1141, 0.0194, 0.8204], ["Al", 0.1197, 0.9587, 0.4221], ["Al", 0.0545, 0.3192, 0.561], ["O", 0.2833, 0.4092, 0.2615], ["La", 0.1581, 0.0869, 0.6266], ["O", 0.9803, 0.7416, 0.5567], ["Al", 0.3301, 0.396, 0.5488], ["Al", 0.8888, 0.0419, 0.707], ["O", 0.0198, 0.1322, 0.6672], ["O", 0.498, 0.9881, 0.469], ["O", 0.7493, 0.5795, 0.2653], ["O", 0.3722, 0.7654, 0.3761], ["O", 0.7588, 0.923, 0.6664], ["Al", 0.2774, 0.6006, 0.3968], ["O", 0.942, 0.2072, 0.4175], ["O", 0.8253, 0.6179, 0.4517], ["O", 0.1649, 0.6367, 0.5688], ["O", 0.8091, 0.6054, 0.7402], ["O", 0.6437, 0.7122, 0.613], ["O", 0.6748, 0.9668, 0.5582], ["Al", 0.6018, 0.5143, 0.2905], ["Al", 0.9795, 0.4939, 0.3851], ["O", 0.224, 0.4951, 0.8361], ["O", 0.24, 0.7297, 0.7849], ["Al", 0.6838, 0.8238, 0.7286], ["Al", 0.4402, 0.0835, 0.4432], ["Al", 0.4735, 0.6207, 0.7528], ["O", 0.8332, 0.9752, 0.4716], ["O", 0.5608, 0.1073, 0.7082], ["O", 0.949, 0.5502, 0.6339], ["O", 0.1414, 0.0232, 0.5383], ["O", 0.089, 0.8408, 0.3771], ["O", 0.692, 0.9136, 0.7848], ["Al", 0.8922, 0.6499, 0.6092], ["Al", 0.3291, 0.8533, 0.833], ["Al", 0.4669, 0.3202, 0.636], ["O", 0.0643, 0.4571, 0.7508], ["O", 0.3118, 0.5662, 0.7343], ["Al", 0.4661, 0.1413, 0.5712], ["O", 0.305, 0.2867, 0.676], ["O", 0.5781, 0.8362, 0.4637], ["O", 0.862, 0.877, 0.7342], ["O", 0.2958, 0.9418, 0.7134], ["O", 0.0487, 0.2192, 0.3231], ["O", 0.7628, 0.1409, 0.3274], ["O", 0.5814, 0.2943, 0.5942], ["Al", 0.5298, 0.9269, 0.5248], ["O", 0.3433, 0.6736, 0.2726], ["H", 0.1701, 0.5874, 0.2523], ["H", 0.3924, 0.3942, 0.2494], ["H", 0.0719, 0.6324, 0.2539], ["H", 0.1037, 0.0596, 0.3012], ["H", 0.0527, 0.422, 0.9055], ["H", 0.9136, 0.4699, 0.8585], ["H", 0.8732, 0.7431, 0.8676], ["H", 0.6326, 0.5892, 0.9242]]}, "definitions": "The barrier for holes is the channel's valence edge less the insulator's, and that for electrons is the insulator's conduction edge less the channel's. By our own rule, the glass's valence edge passes over one filled level for every 20 anions, which in oxides usually puts it 0.2 to 0.7 eV under the highest, and with nitrogen can put it further. Its conduction edge passes over up to as many empty levels that are spread over fewer than ten atoms.", "run_times": ["r²SCAN and HSE06 on the channel in our DFT code, 2 runs (3 to 12 atoms): 17 to 235 s each on 16 vCPUs (AMD EPYC, Intel Xeon).", "melt, quench and vibrations of the glass with PET-MAD, 6 runs (120 atoms): 2,777 to 2,895 s each on 4 vCPUs (AMD EPYC).", "r²SCAN relaxation of the glass in our DFT code, 6 runs (120 atoms): 106 to 367 s each on 16 vCPUs (AMD EPYC, Intel Xeon).", "levels of the glass in our DFT code, once with HSE06 and twice with dielectric-dependent PBE0, 6 runs (120 atoms): 172 to 497 s each on 16 vCPUs (AMD EPYC, Intel Xeon).", "melt and quench of the film with PET-MAD, 16 runs (177 atoms): 2,687 to 3,466 s each on 4 vCPUs (AMD EPYC).", "relaxation of the sheet on the film with PET-MAD and D3, 16 runs (213 atoms): 375 to 1,069 s each on 4 vCPUs (AMD EPYC, Intel Xeon).", "r²SCAN+rVV10 relaxation of the stack in our DFT code, 16 runs (213 atoms): 80 to 313 s each on 16 vCPUs (AMD EPYC, Intel Xeon)."]}